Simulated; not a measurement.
{"formula": "Ca3Fe3N5", "space_group": "P-1", "property": "surface energy and band edges", "of": {"face": "(1 0 -1)", "termination": "Ca, with Fe at 0.28 Å beneath it as cut"}, "method": {"name": "r²SCAN on a slab", "program": "dft", "known_error": "Magnets with a gap are untested, and on ten faces of other crystals ionisation energies were on average 0.8 eV too low in r²SCAN and 0.4 eV off in HSE06, and up to 1.7 and 1.1 too low."}, "notes": ["The slab was started in the crystal's magnetic order, and no other was tried at the face.", "The band edges are the crystal's own, and leave out the face's states in the gap.", "The moments are sizes, for each element's outermost atoms, however deep those lie. Each is within a sphere whose radius is about 0.4 of its atom's shortest bond, so a change in that bond at the face changes the value by that alone.", "The cut breaks 17.9 Ca–N (2.41 to 2.96 Å) and 3.6 Fe–N (1.98 Å) bonds per nm², for the two new faces together.", "The slab's atoms weren't shaken in DFT, so any distortion that orders the orbitals at the face may have been missed. In our tests with a U on six faces whose ions have a choice of orbitals, shaking lowered two surface energies, by 12 and 23%.", "The slab is bare and stoichiometric. A learned potential (PET-OMat) chose its cut and starting positions, from which r²SCAN relaxed it, with its middle held. A reconstruction may have been missed.", "The remaining notes are on the crystal's structure and ground state.", "r²SCAN can choose the wrong magnetic order, or give one to a crystal that really has none."], "caution": "The crystal's structure or ground state is in some doubt; see the notes after the results.", "values": {"surface_energy_J_per_m2": 0.95, "ionisation_energy_eV": 2.47, "electron_affinity_eV": 1.64, "gap_at_face_eV": 0.21, "empty_surface_states_below_conduction_bottom_eV": 0.62, "tensile_surface_stress_averaged_over_directions_N_per_m": 1.8, "outer_atoms_move_out_from_slab_middle_A": {"Ca": -0.22}, "moment_within_spheres_of_topmost_atoms_μB": {"Fe": 1.81}, "their_moment_within_spheres_in_the_crystal_μB": {"Fe": 2.92}}, "structure": {"cell": {"a": 5.647, "b": 6.917, "c": 8.356, "alpha": 107.87, "beta": 106.69, "gamma": 94.9}, "sites": [["Ca", "2i", 0.1556, 0.1637, 0.1985], ["Ca", "2i", 0.1719, 0.372, 0.8873], ["Ca", "2i", 0.3051, 0.9173, 0.6029], ["Fe", "2i", 0.1972, 0.4478, 0.5696], ["Fe", "2i", 0.3874, 0.6289, 0.291], ["Fe", "2i", 0.4073, 0.825, 0.975], ["N", "2i", 0.1099, 0.5681, 0.3793], ["N", "2i", 0.245, 0.7331, 0.1099], ["N", "2i", 0.2525, 0.027, 0.8899], ["N", "2i", 0.327, 0.1994, 0.5066], ["N", "2i", 0.4747, 0.6038, 0.7936]], "relaxed_in": "r²SCAN", "starting_structure": "a calculated one from the Materials Project", "slab": {"atoms": 176, "thickness_A": 20.9, "surface_cell": {"a": 8.96, "b": 12.83, "gamma": 76.5}}}, "ground_state": {"method": "r²SCAN", "program": "dft", "energy_above_hull_meV_per_atom": 0, "magnetic_order": "antiferromagnetic"}, "notes_on_the_results": {"notes": ["HSE06 wasn't run on this slab, and so gives no band edges, but it gives the crystal a gap of 2.14 eV.", "The remaining notes are on the crystal's structure and ground state.", "Without a U, the gap in r²SCAN of a compound with moments on an open d shell can be several times too narrow."]}, "run_times": {"this_property": ["The learned potential PET-OMat, first guess at the structure, which DFT may not use (44 atoms): 12 s on 4 vCPUs (AMD EPYC).", "The learned potential PET-OMat, screening and relaxations of candidate slabs, 4 runs: from 1.7 min (at most 96 atoms, 1 face) to 17 min (at most 200 atoms, 9 faces) on 16 vCPUs (AMD EPYC), summing to 29 min.", "r²SCAN relaxation in a fixed cell, 8 runs (spin-polarised, cell with vacuum): from 1.8 min (88 atoms, 6 k-points, 8 steps) to 10 min (88 atoms, 21 k-points, 6 steps) on 16 vCPUs (AMD EPYC), summing to 43 min.", "r²SCAN relaxation in a fixed cell, 2 runs (132 atoms, 21 k-points, spin-polarised, cell with vacuum, 6 steps): 9.9 to 18 min each on 32 vCPUs (AMD EPYC).", "r²SCAN single point, 15 runs (spin-polarised): from 44 s (44 atoms, 84 k-points) to 10 min (88 atoms, 40 k-points, cell with vacuum) on 16 vCPUs (AMD EPYC), summing to 67 min.", "r²SCAN single point, 4 runs (132 atoms, 40 k-points, spin-polarised, cell with vacuum): 12 to 26 min each on 32 vCPUs (Intel Xeon), summing to 74 min.", "r²SCAN single point with band energies, 4 runs (spin-polarised): from 19 s (44 atoms, 16 k-points, bands at 1 k-point) to 16 min (176 atoms, 12 k-points, bands at 17 k-points, cell with vacuum) on 16 vCPUs (AMD EPYC), summing to 25 min.", "HSE06 single point with band energies (44 atoms, 16 k-points, bands at 4 k-points, spin-polarised): 82 s on 32 vCPUs (AMD EPYC).", "HSE06 single point, 2 runs (88 atoms, spin-polarised, cell with vacuum): 13 min (4 k-points) and 33 min (8 k-points) on 16 vCPUs (AMD EPYC).", "HSE06 single point (88 atoms, 8 k-points, spin-polarised, cell with vacuum): 19 min on 32 vCPUs (AMD EPYC).", "Together these used 121 vCPU-hours.", "These runs were for 4 cuts of its faces together."]}}